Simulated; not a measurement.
{"formula": "Ba3CuRu2O9", "space_group": "P2_1/m", "property": "altermagnetism and spin splitting", "method": {"name": "r²SCAN", "program": "dft", "known_error": "Its classing of a given order agreed with a second analysis for all 137 antiferromagnets in our tests, so it is as sure as the calculated order and structure."}, "notes": ["These values belong to the calculated collinear order, which may well not be the real one, and another order would have others.", "In the calculated order, spins are opposed in all of the Ru–Ru pairs at 2.74 Å and in all of the Cu–Ru pairs at 3.83 Å. The real crystal's pattern can be another.", "The remaining notes are on the crystal's structure and ground state.", "r²SCAN can choose the wrong magnetic order, or give one to a crystal that really has none."], "caution": "The crystal's structure or ground state is in some doubt; see the notes after the results.", "values": {"is_altermagnet": false, "largest_spin_moment_within_a_sphere_μB": 1.37, "best_other_order_less_best_altermagnet_meV_per_magnetic_atom": -1.5}, "structure": {"cell": {"a": 5.652, "b": 14.194, "c": 5.85, "beta": 118.83}, "sites": [["Ba", "2e", 0.0319, 0.25, 0.0428], ["Ba", "4f", 0.3123, 0.5917, 0.6422], ["Cu", "2a", 0, 0, 0], ["Ru", "4f", 0.3643, 0.1534, 0.709], ["O", "2e", 0.0639, 0.25, 0.5674], ["O", "2e", 0.5095, 0.25, 0.0089], ["O", "2e", 0.5131, 0.25, 0.5584], ["O", "4f", 0.2001, 0.0782, 0.8648], ["O", "4f", 0.2123, 0.0837, 0.3982], ["O", "4f", 0.2919, 0.5921, 0.1296]], "relaxed_in": "r²SCAN", "starting_structure": "a calculated one from the Materials Project"}, "ground_state": {"method": "r²SCAN", "program": "dft", "energy_above_hull_meV_per_atom": 0, "magnetic_order": "antiferromagnetic", "kind_of_order_is_decided_in_this_method": false}, "notes_on_the_results": {"notes": ["It isn't an altermagnet, since a translation takes one spin's atoms to the other's, which makes the two spins' bands the same at every k-point. Of the orders that were searched, the best altermagnet lies 1.5 meV per Cu or Ru atom higher. That compares the best order of each sort on the structure and k-points of the search's rougher runs, and so leaves out what each gains by relaxing.", "The remaining notes are on the crystal's structure and ground state.", "The crystal's relaxation began in space group Cmcm with 30 atoms in the primitive cell, and didn't keep that symmetry.", "The magnetic order is undecided, since the lowest states are too close to rank with confidence.", "Without a U, the gap in r²SCAN of a compound with moments on an open d shell can be several times too narrow.", "The ground state leaves out spin–orbit coupling, which is strong on Ru, and can change or remove the moments, and with them the order and any gap."]}}